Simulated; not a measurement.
{"formula": "La3Pt2ZnIn3", "space_group": "P-62m", "property": "relaxed structure and formation energy", "method": {"name": "r²SCAN", "program": "our DFT code", "known_error": "On alloys and other crystals with few anions or none in our tests, it missed measured formation enthalpies by 0.05 eV per atom and volumes by 1.5% on average. Its competing phases and elements may have used any of our builds. Put on one zero, their energies agreed within 0.13 meV per atom in nine of ten, but about one magnetic run in fifty ended in another state."}, "notes": ["A learned potential took the relaxation's first steps, and DFT finished it. No distortion of lower symmetry was looked for, except any that an order of spins or orbitals brings, so the crystal may be unstable against one.", "The values with spin–orbit coupling rest on a further run, with no atom moved. All the others leave it out. In our tests on six compounds, our DFT code and VASP differed by 0.01 eV per atom on average in the coupling's effect on the formation energy.", "The hull is built from a list of measured and predicted phases of these elements, in the same method. Most of those were relaxed by a learned potential and then loosely by DFT, which in a few left the potential's cell as it was.", "In our tests the cohesive energies of 22 transition metals missed by 0.4 eV per atom on average, and a compound carries its elements' errors in proportion.", "The states at the Fermi level are averaged over about 0.1 eV.", "The formation energy is relative to double hcp La, fcc Pt, hcp Zn and tetragonal In.", "Our list of phases has no other structure of this formula, so none was compared."], "structure": {"cell": {"a": 7.757, "c": 4.177}, "sites": [["La", "3f", 0.4201, 0, 0], ["Pt", "2d", "1/3", "2/3", 0.5], ["Zn", "1a", 0, 0, 0], ["In", "3g", 0.7556, 0, 0.5]], "relaxed_in": "r²SCAN", "before_relaxation": {"source": "a guess, made by putting other elements into another crystal's structure, and relaxing or resizing it with learned potentials", "space_group": "P-62m", "cell": {"a": 7.788, "c": 4.136}, "sites": [["La", "3f", 0.4203, 0, 0], ["Pt", "2d", "1/3", "2/3", 0.5], ["Zn", "1a", 0, 0, 0], ["In", "3g", 0.7562, 0, 0.5]]}}, "values": {"formation_energy_eV_per_atom": -0.937, "energy_above_hull_meV_per_atom": 0, "cohesive_energy_eV_per_atom": 4.47, "band_gap_eV": 0.0, "states_at_fermi_level_per_eV_per_atom": 0.38, "unenhanced_sommerfeld_coefficient_mJ_per_K2_per_mol_of_atoms": 0.9, "density_g_per_cm3": 9.28, "volume_Å3_per_atom": 24.19, "magnetic_order": "none", "formation_energy_with_spin_orbit_eV_per_atom": -0.925, "band_gap_with_spin_orbit_eV": 0.0, "states_at_fermi_level_with_spin_orbit_per_eV_per_atom": 0.38, "dimensions_of_bonding": 3, "is_polar": false, "nearest_neighbours_Å": {"Zn–In": 2.82, "Pt–In": 2.99, "La–Pt": 3.12}, "neighbours": {"La": "4 Pt at 3.12 Å, 1 Zn at 3.26 Å, 6 In (2 at 3.34 and 4 at 3.52 Å) and 4 La at 4.02 Å", "Pt": "3 In at 2.99 Å and 6 La at 3.12 Å", "Zn": "6 In at 2.82 Å and 3 La at 3.26 Å", "In": "2 Zn at 2.82 Å, 2 Pt at 2.99 Å, 2 In at 3.28 Å and 6 La (2 at 3.34 and 4 at 3.52 Å)"}, "lowest_mixture_of_other_formulas": [{"formula": "LaPtIn", "space_group": "P-62m", "share_of_atoms": 0.667, "formation_energy_eV_per_atom": -1.104, "structure_is_from": "the Materials Project"}, {"formula": "LaZnIn", "space_group": "P6_3mc", "share_of_atoms": 0.333, "formation_energy_eV_per_atom": -0.6, "structure_is_from": "our own calculations"}], "energy_above_that_mixture_meV_per_atom": -1}, "notes_on_the_results": {"notes": ["The relaxed crystal is itself among the listed phases, one built by analogy with a form of La₃Pt₂CuIn₃.", "No lower state came from starting with parallel spins."]}, "run_times": {"relaxation_and_ground_state": ["The learned potential PET-MAD, first guess at the structure, which DFT may not use (9 atoms): 11 s on 4 vCPUs (AMD EPYC).", "Our DFT code, r²SCAN single point, 5 runs (9 atoms): from 13 s (225 k-points, light settings) to 26 s (588 k-points) on 4 vCPUs (AMD EPYC), summing to 97 s.", "Our DFT code, r²SCAN relaxation (9 atoms, 225 k-points, 4 steps): 17 s on 4 vCPUs (AMD EPYC).", "Our DFT code, r²SCAN relaxation (9 atoms, 588 k-points, 5 steps): 22 s on 16 vCPUs (AMD EPYC).", "Our DFT code, r²SCAN single point with band energies (9 atoms, 250 k-points, bands at 120 k-points): 19 s on 16 vCPUs (AMD EPYC).", "Our DFT code, r²SCAN single point with density of states (9 atoms, 112 k-points, 896-point k-mesh for the density of states): 26 s on 4 vCPUs (AMD EPYC).", "Our DFT code, r²SCAN+SOC single point with density of states (9 atoms, 112 k-points, 896-point k-mesh for the density of states): 35 s on 16 vCPUs (AMD EPYC).", "Together these used 30 vCPU-minutes."]}}